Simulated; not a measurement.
{"formula": "Y2Ru12Si7", "space_group": "P-6", "property": "relaxed structure and formation energy", "method": {"name": "r²SCAN", "program": "dft", "known_error": "On alloys and other crystals with few anions or none in our tests, it missed measured formation enthalpies by 0.05 eV per atom and volumes by 1.5% on average. Its competing phases and elements may have used any of our builds. Put on one zero, their energies agreed within 0.13 meV per atom in nine of ten, but about one magnetic run in fifty ended in another state."}, "notes": ["A learned potential took the relaxation's first steps, and DFT finished it. No distortion of lower symmetry was looked for, except any that an order of spins or orbitals brings, so the crystal may be unstable against one.", "The hull is built from a list of measured and predicted phases of these elements, in the same method. Most of those were relaxed by a learned potential and then loosely by DFT, which in a few left the potential's cell as it was.", "In our tests the cohesive energies of 22 transition metals missed by 0.4 eV per atom on average, and a compound carries its elements' errors in proportion.", "The states at the Fermi level are averaged over about 0.1 eV.", "A label such as Y1 counts that element's sites, in the structure's order.", "The formation energy is relative to hcp Y (ferromagnetic in r²SCAN, unlike the real metal; the moments lower that metal by about 40 meV per Y atom), hcp Ru and diamond Si.", "Our list of phases has no other structure of this formula, so none was compared."], "values": {"formation_energy_eV_per_atom": -0.61, "energy_above_hull_meV_per_atom": 40, "cohesive_energy_eV_per_atom": 6.16, "band_gap_eV": 0.0, "states_at_fermi_level_per_eV_per_atom": 0.9, "unenhanced_sommerfeld_coefficient_mJ_per_K2_per_mol_of_atoms": 2.12, "density_g_per_cm3": 8.53, "volume_Å3_per_atom": 14.72, "magnetic_order": "none", "dimensions_of_bonding": 3, "is_polar": false, "nearest_neighbours_Å": {"Ru–Si": 2.28, "Y–Si": 3.04}, "neighbours": {"Y1": "6 Si at 3.10 Å and 12 Ru (6 at 3.19, 3 at 3.23 and 3 at 3.35 Å)", "Y2": "6 Si at 3.04 Å and 9 Ru (6 at 3.15 and 3 at 3.27 Å)", "Ru1": "4 Si (1 at 2.36, 1 at 2.43 and 2 at 2.44 Å), 5 Ru (1 at 2.58, 2 at 2.82 and 2 at 3.05 Å) and 3 Y (2 at 3.15 and 1 at 3.35 Å)", "Ru2": "4 Si (1 at 2.28, 1 at 2.35 and 2 at 2.43 Å), 7 Ru at 2.58 to 2.87 Å and 1 Y at 3.23 Å", "Ru3": "4 Si (1 at 2.42, 2 at 2.44 and 1 at 2.50 Å), 5 Ru (1 at 2.75, 2 at 2.77 and 2 at 2.82 Å) and 3 Y (2 at 3.19 and 1 at 3.27 Å)", "Ru4": "5 Si (1 at 2.43, 2 at 2.61 and 2 at 2.71 Å) and 9 Ru at 2.75 to 3.05 Å", "Si1": "9 Ru (3 at 2.28 and 6 at 2.61 Å)", "Si2": "7 Ru at 2.35 to 2.71 Å and 2 Y at 3.04 Å", "Si3": "7 Ru at 2.42 to 2.50 Å and 2 Y at 3.10 Å"}, "shortest_distances_of_other_pairs_Å": {"Si–Si": 3.45, "Y–Y": 3.93}, "lowest_mixture_of_other_formulas": [{"formula": "YRu2Si2", "space_group": "I4/mmm", "share_of_atoms": 0.476, "formation_energy_eV_per_atom": -0.97, "structure_is_from": "the Materials Project"}, {"formula": "RuSi", "space_group": "P2_13", "share_of_atoms": 0.286, "formation_energy_eV_per_atom": -0.66, "structure_is_from": "the Materials Project"}, {"formula": "Ru", "share_of_atoms": 0.238}], "energy_above_that_mixture_meV_per_atom": 40}, "structure": {"cell": {"a": 9.531, "c": 3.929}, "sites": [["Y", "1a", 0, 0, 0], ["Y", "1d", "1/3", "2/3", 0.5], ["Ru", "3j", 0.0966, 0.3901, 0], ["Ru", "3j", 0.3907, 0.2091, 0], ["Ru", "3k", 0.0498, 0.7644, 0.5], ["Ru", "3k", 0.5566, 0.1257, 0.5], ["Si", "1e", "2/3", "1/3", 0], ["Si", "3j", 0.0721, 0.6245, 0], ["Si", "3k", 0.2699, 0.0423, 0.5]], "relaxed_in": "r²SCAN", "before_relaxation": {"source": "a calculated one from the Alexandria database", "space_group": "P-6", "cell": {"a": 9.607, "c": 3.94}, "sites": [["Y", "1a", 0, 0, 0], ["Y", "1d", "1/3", "2/3", 0.5], ["Ru", "3j", 0.0973, 0.3897, 0], ["Ru", "3j", 0.3904, 0.2102, 0], ["Ru", "3k", 0.0501, 0.7645, 0.5], ["Ru", "3k", 0.5551, 0.1245, 0.5], ["Si", "1e", "2/3", "1/3", 0], ["Si", "3j", 0.0731, 0.6235, 0], ["Si", "3k", 0.2683, 0.0424, 0.5]]}}, "notes_on_the_results": {"notes": ["No lower state came from starting with parallel or opposed spins."]}, "run_times": {"relaxation_and_ground_state": ["The learned potential PET-MAD, first guess at the structure, which DFT may not use (21 atoms): 11 s on 4 vCPUs (AMD EPYC).", "r²SCAN single point, 3 runs (21 atoms): from 19 s (144 k-points, light settings) to 64 s (54 k-points, spin-polarised) on 4 vCPUs (Intel Xeon), summing to 1.8 min.", "r²SCAN single point, 20 runs: from 19 s (21 atoms, 144 k-points, spin-polarised, light settings) to 3.2 min (42 atoms, 72 k-points, spin-polarised, light settings) on 16 vCPUs (Intel Xeon), summing to 23 min.", "r²SCAN relaxation (21 atoms, 160 k-points, 5 steps): 30 s on 16 vCPUs (Intel Xeon).", "r²SCAN single point with band energies (21 atoms, 160 k-points, bands at 113 k-points): 56 s on 16 vCPUs (Intel Xeon).", "Together these used 6.7 vCPU-hours."]}}